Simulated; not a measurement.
{"formula": "La2Rh2Si", "space_group": "C2/c", "property": "electric field gradients and quadrupole couplings", "method": {"name": "r²SCAN", "program": "dft", "known_error": "In our tests on 74 crystals, 83 quadrupole couplings of various elements lay typically 10% from the measured ones, and within 25% four times in five, though small ones can be far off."}, "notes": ["The gradients are for atoms at rest. Vzz is the tensor's principal value of largest size. A coupling is the size of eQVzz/h, for the isotope's tabulated quadrupole moment Q (Stone, IAEA, INDC(NDS)-0833, 2021)."], "caution": "Some of these results are doubtful; see the notes after them.", "structure": {"cell": {"a": 9.966, "b": 5.774, "c": 7.772, "beta": 105.74}, "sites": [["La", "8f", 0.1508, 0.1418, 0.1508], ["Rh", "8f", 0.1226, 0.365, 0.5106], ["Si", "4e", 0, 0.6142, 0.25]], "relaxed_in": "r²SCAN", "starting_structure": "a calculated one from the Alexandria database"}, "values": {"sites": {"La": {"Vzz_1e21_V_per_m2": -13.2, "asymmetry": 0.75, "Vzz_axis": "towards a neighbouring Si", "isotope": "139La", "quadrupole_coupling_size_MHz": 65.8, "highest_NQR_line_MHz": 13.3}, "Rh": {"Vzz_1e21_V_per_m2": 17.1, "asymmetry": 0.33}, "Si": {"Vzz_1e21_V_per_m2": -2.03, "asymmetry": 0.39}}}, "ground_state": {"method": "r²SCAN", "program": "dft", "energy_above_hull_meV_per_atom": 52, "magnetic_order": "none"}, "notes_on_the_results": {"notes": ["At Rh and Si, a coarser mesh of k-points may change the gradient by up to a quarter, or by 0.04 × 10²¹ V/m² where it is small."]}, "run_times": {"this_property": ["r²SCAN single point with electric field gradients, 2 runs (10 atoms): 20 s (945 k-points) and 27 s (1,764 k-points) on 16 vCPUs (AMD EPYC)."]}}